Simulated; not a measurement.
{"series": "Capture at the levels of Au_Si–B_Si in silicon", "what_changes": "the charge", "about": "These values are gathered from the members' own records, and the series may have further members that aren't given here. A pair of members is compared in the methods that have both. The methods disagree on it if two put it in opposite orders, each by more than any stated margin, and it's otherwise too close to tell if one is within that margin. Signs are counted likewise. A percentage is null where the mean size is within the margin. Agreement between methods doesn't show that they're right.", "quantities": [{"quantity": "the level above the valence band, in eV", "methods_and_checks": ["DFT, in supercells of 120 to 224 sites, with the screened hybrid HSE06, r²SCAN with 1/ε∞ of exact exchange (DD-r²SCAN), the middle-range hybrid HISS and plain r²SCAN. Each has its own band edges and its own curves, along the line between the two charges' minima. A small v is a vacancy. HSE06's levels passed their lab check, missing 55 measured ones, mostly in Si, Ge and GaN, by 0.13 eV on average (10% of the gap), while HISS's and r²SCAN's failed it. HSE06's differences within a host missed by 0.14 eV, nearly their own mean size, its only three in oxides were about 0.4 eV too shallow, and no gate oxide or silicon nitride was checked."], "members": [{"member": "(+1/0)", "note": "Its own record has further notes.", "HSE06": 0.26, "DD-r²SCAN": 0.24, "HISS": 0.32, "r²SCAN": 0.14}, {"member": "(0/-1)", "note": "Its own record has further notes.", "HSE06": 0.57, "DD-r²SCAN": 0.54, "HISS": 0.66, "r²SCAN": 0.42}], "agreement": {"margin": 0.03, "all methods": {"on_each_member's_sign": {"agree": 2, "disagree": 0}, "on_each_pair's_order": {"disagree": 0}}, "DD-r²SCAN against HSE06": {"on_each_member's_sign": {"agree": 2, "disagree": 0}, "on_each_pair's_order": {"disagree": 0}, "mean_difference": -0.025, "mean_absolute_difference_as_percent_of_the_mean_size": 6.0, "mean_absolute_difference_in_changes_between_members_as_percent_of_their_mean_size": 3.2}, "HISS against HSE06": {"on_each_member's_sign": {"agree": 2, "disagree": 0}, "on_each_pair's_order": {"disagree": 0}, "mean_difference": 0.075, "mean_absolute_difference_as_percent_of_the_mean_size": 18.1, "mean_absolute_difference_in_changes_between_members_as_percent_of_their_mean_size": 9.7}, "r²SCAN against HSE06": {"on_each_member's_sign": {"agree": 2, "disagree": 0}, "on_each_pair's_order": {"disagree": 0}, "mean_difference": -0.135, "mean_absolute_difference_as_percent_of_the_mean_size": 32.5, "mean_absolute_difference_in_changes_between_members_as_percent_of_their_mean_size": 9.7}}}, {"quantity": "the mean of the two charges' relaxation energies, in eV", "methods_and_checks": ["DFT, in supercells of 120 to 224 sites, with the screened hybrid HSE06, r²SCAN with 1/ε∞ of exact exchange (DD-r²SCAN), the middle-range hybrid HISS and plain r²SCAN. Each has its own band edges and its own curves, along the line between the two charges' minima. A small v is a vacancy. These missed their lab check: 20 in HSE06, mostly in GaN, were too large by 0.17 eV on average (53% of their mean), as an offset and not a factor, though changes within a host were good to 28%."], "members": [{"member": "(+1/0)", "note": "Its own record has further notes.", "HSE06": 0.09, "DD-r²SCAN": 0.08, "r²SCAN": 0.03}, {"member": "(0/-1)", "note": "Its own record has further notes.", "HSE06": 0.09, "DD-r²SCAN": 0.09, "r²SCAN": 0.05}]}, {"quantity": "the classical barrier to capturing an electron, in eV, where the level is in the gap and the curves give one under 2.5", "methods_and_checks": ["DFT, in supercells of 120 to 224 sites, with the screened hybrid HSE06, r²SCAN with 1/ε∞ of exact exchange (DD-r²SCAN), the middle-range hybrid HISS and plain r²SCAN. Each has its own band edges and its own curves, along the line between the two charges' minima. A small v is a vacancy. These missed their lab check: half of 16 in HSE06 were 0.12 to 2.3 eV where the measured activation energy is under 0.09, so a high one doesn't show that the real capture is slow."], "members": [{"member": "(+1/0)", "note": "Its own record has further notes. HSE06's, DD-r²SCAN's and HISS's rest on an extended curve."}, {"member": "(0/-1)", "note": "Its own record has further notes."}]}, {"quantity": "the classical barrier to capturing a hole, in eV, where the level is in the gap and the curves give one under 2.5", "methods_and_checks": ["DFT, in supercells of 120 to 224 sites, with the screened hybrid HSE06, r²SCAN with 1/ε∞ of exact exchange (DD-r²SCAN), the middle-range hybrid HISS and plain r²SCAN. Each has its own band edges and its own curves, along the line between the two charges' minima. A small v is a vacancy. These missed their lab check: half of 16 in HSE06 were 0.12 to 2.3 eV where the measured activation energy is under 0.09, so a high one doesn't show that the real capture is slow."], "members": [{"member": "(+1/0)", "note": "Its own record has further notes. HSE06's, DD-r²SCAN's and HISS's rest on an extended curve.", "HSE06": 0.09}, {"member": "(0/-1)", "note": "Its own record has further notes. HSE06's and DD-r²SCAN's rest on an extended curve."}]}]}